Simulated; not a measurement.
{"formula": "C9H18Cu2N7", "space_group": "P-1", "property": "band gap", "method": {"name": "HSE06, without phonons or spin–orbit coupling", "program": "dft", "known_error": "In our tests on 44 magnetic insulators of 3d metals, HSE06 missed the measured gap, mostly an edge of absorption, by 0.7 eV on average, and was usually too wide."}, "notes": ["The least direct gap is taken within one spin.", "Excitations within a partly filled d shell can absorb light far below this gap.", "Coordinates of k are in the reciprocal axes of the conventional cell.", "The remaining notes are on the crystal's structure and ground state.", "r²SCAN+rVV10 can choose the wrong magnetic order, or give one to a crystal that really has none."], "caution": "The crystal's structure or ground state is in some doubt; see the notes after the results.", "values": {"band_gap_eV": 3.56, "gap_type": "between opposite spins", "valence_top_at": "zone-boundary point k = (0.5, 0, 0)", "conduction_bottom_at": "zone-boundary point k = (0.5, 0.5, 0)", "least_direct_gap_eV": 3.6, "least_direct_gap_at": "zone-boundary point k = (0.5, 0.5, 0.5)", "sizes_of_the_largest_moments_within_atomic_spheres_μB": {"Cu": 0.7}}, "structure": {"cell": {"a": 7.165, "b": 8.613, "c": 11.399, "alpha": 78, "beta": 72.52, "gamma": 82.06}, "sites": [["Cu", "2i", 0.1021, 0.2358, 0.2947], ["Cu", "2i", 0.4029, 0.0938, 0.6623], ["C", "2i", 0.0648, 0.5381, 0.1562], ["C", "2i", 0.1561, 0.4923, 0.6287], ["C", "2i", 0.2526, 0.0392, 0.1051], ["C", "2i", 0.251, 0.2119, 0.0409], ["C", "2i", 0.2685, 0.4794, 0.0856], ["C", "2i", 0.2874, 0.6154, 0.6289], ["C", "2i", 0.3072, 0.1373, 0.5194], ["C", "2i", 0.3213, 0.9224, 0.795], ["C", "2i", 0.4339, 0.7621, 0.3193], ["N", "2i", 0.0419, 0.4747, 0.2896], ["N", "2i", 0.1149, 0.0291, 0.2322], ["N", "2i", 0.1846, 0.7733, 0.6014], ["N", "2i", 0.2453, 0.1664, 0.4328], ["N", "2i", 0.2745, 0.8129, 0.8742], ["N", "2i", 0.2968, 0.305, 0.1223], ["N", "2i", 0.3271, 0.6771, 0.3103], ["H", "2i", 0.0233, 0.9815, 0.771], ["H", "2i", 0.0483, 0.5062, 0.872], ["H", "2i", 0.047, 0.6687, 0.1384], ["H", "2i", 0.1042, 0.254, 0.0314], ["H", "2i", 0.1429, 0.5256, 0.3141], ["H", "2i", 0.1445, 0.5007, 0.5341], ["H", "2i", 0.1542, 0.9296, 0.2881], ["H", "2i", 0.2157, 0.9639, 0.0505], ["H", "2i", 0.2167, 0.3714, 0.6575], ["H", "2i", 0.1922, 0.7981, 0.5088], ["H", "2i", 0.2546, 0.8593, 0.6166], ["H", "2i", 0.2924, 0.5158, -0.0152], ["H", "2i", 0.3125, 0.6045, 0.7202], ["H", "2i", 0.3561, 0.2268, 0.9476], ["H", "2i", 0.3986, 0.9973, 0.1157], ["H", "2i", 0.3753, 0.5333, 0.1124], ["H", "2i", 0.4305, 0.6025, 0.5607], ["H", "2i", 0.4381, 0.2725, 0.1255]], "relaxed_in": "r²SCAN+rVV10", "starting_structure": "a measured one from the Crystallography Open Database"}, "ground_state": {"method": "r²SCAN+rVV10", "program": "dft", "energy_above_hull_meV_per_atom": 182, "band_gap_eV": 1.6, "magnetic_order": "ferromagnetic", "kind_of_order_is_decided_in_this_method": false}, "notes_on_the_results": {"notes": ["The valence top is in the majority spin, and the conduction bottom in the other.", "The remaining notes are on the crystal's structure and ground state.", "Its volume ends 6% smaller than in the measured structure from which it began. The calculation leaves out thermal and zero-point expansion.", "The magnetic order is undecided, since the lowest states are too close to rank with confidence.", "The gap depends on the order: in r²SCAN+rVV10 and on the same k-points, another state, with opposed spins and no net moment, has a gap that is 0.06 eV wider."]}, "run_times": {"this_property": ["HSE06 single point with band energies (72 atoms, 12 k-points, bands at 8 k-points, spin-polarised): 2.6 min on 32 vCPUs (Intel Xeon)."]}}